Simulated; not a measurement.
{"defect": "a dangling bond on C, backed by three C (a C on a Si site of the top layer)", "passivant": "F", "place": "1.1 Å into the 4H-SiC from interface 1, the Si face, (0001), of 4H-SiC under SiO₂", "stack": "SiO₂ on the polar faces of 4H-SiC (model 4)", "series": ["one dangling bond's passivants (at H183, a dangling bond on C, backed by three C (a C on a Si site of the top layer)) in a stack of SiO₂ on the polar faces of 4H-SiC (model 4), by the passivant"], "model": "The clean cell has 280 atoms and is 11.1 × 11.1 Å in the plane. It repeats 15 Å of 4H-SiC and 11 Å of amorphous SiO₂, with no vacuum. In the plane the 4H-SiC has r²SCAN's lattice constant (a = 3.078 Å). The film is one small, fully bonded network of about 2.3 g/cm³, which stands in for the glass. Interface 1 has 11 Si–O bonds to the film, with one C adatom on a hollow between three Si (the H3 site) and one C atom on a Si site of the top plane. Interface 2 has six C–Si and three C–O bonds to the film. The cell is one of 48 networks that were annealed by switching bonds under a model of springs, with eight H atoms on chosen sorts of site. The learned potential PET-MAD relaxed the lowest, and r²SCAN chose among eight for a low energy, a clean gap, a small field in the channel and a usual density. The cell was aged until 47 anneals and pushes with PET-MAD proposed nothing that r²SCAN put 0.01 eV lower. r²SCAN then relaxed its atoms and its period. A real interface has many local structures, and this is only one.", "method": "Plane-wave PAW DFT in our DFT code, with waves that fade out about a cutoff of 510 eV and end at 561, the one k-point (¼, ¼, ¼) and 0.01 eV of Gaussian smearing. The meta-GGA r²SCAN and the screened hybrid HSE06 each relaxed all the atoms, at a fixed lattice. The learned potential PET-MAD, which knows no charge, relaxed 11 starts of the bare defect and 40 with the passivant, and proposed their forms. Rough neutral single points, and then the relaxed states' orbitals, suggested which charges could be stable with the Fermi level between about -1.6 and 4.7 eV on HSE06's scale below. No charge past ±4 was tried, nor past ±2 in a cell that differs from the clean one only by an O atom or an added H. r²SCAN relaxed the likeliest forms, and any that were built by rule, with the charge +1, 0 or −1 when bare and 0 with the passivant. In each charge that the passivated one held, it also relaxed any new form among the lowest two that another learned potential found from those forms and 32 or more distortions. For the passivated defect that search had two rounds, whose starts and forms are counted together, repeats included. The second had more and other distortions, and handed up to twice as many forms to r²SCAN. HSE06 relaxed the lowest of them, and further starts. Each charge's lowest state was then solved again with a free spin and a search for lower electronic states. A charge counts only if it stays at the defect, and its periodic images are removed by this study's own solution of Komsa and Pasquarello's model for layered dielectrics. The single points are only of the charges that HSE06 holds. So small a cell can't show a shallow level. A layer's band edges are calculated apart, in the same functional on a k-mesh, and lined up by the potential at its inner atoms. They are the bulk material's, and lack a thin layer's confinement, though a monolayer's are those of the lone sheet. A crystal's have r²SCAN's shift from spin–orbit coupling, which nothing else has, and a glass's lie in the tails of its bands. No energy has vibrations or temperature.", "known_errors": "Against 10 measured activation energies of H₂'s reaction with dangling bonds and of the H's loss, with zero-point terms, HSE06 was 0.35 eV off on average (16% of their size). That missed our marks, but beat predicting no change between like cases. The others' mean misses were: HISS 0.36 eV (17%), r²SCAN 0.39 eV (18%). At the Si and Ge of a channel, its barriers counted from H₂ in the gas were on average 0.33 eV too low (21%), and its energies to free an H atom 0.48 eV too high (18%). Some of the measured barriers count from H₂ dissolved in the oxide, which could move that first error by 0.1 eV (6%) either way. Those are all in Si, SiGe, SiC or SiO₂, and no other material's, passivant's or step's energy was checked. r²SCAN's anharmonic X–H stretches were on average 2.6% from 12 measured ones, some of them on free surfaces. That failed our check, as it did no better between like cases than predicting no change. Against 10 measured levels of dangling bonds at Si and SiC under SiO₂, HSE06 was 0.58 eV off on average (28% of the gap). That failed our check, as it did no better between like cases than predicting no change. On Si its +1/0 levels were on average 0.31 eV too low (28%), and its 0/−1 levels 0.13 eV too high (12%). On SiC those of a C adatom over a second-layer C, which may not be the measured centre, were 2.01 eV too high (62%). On the hollow site, which was tried afterwards, its +1/0 level was 0.43 eV too low (13%), and its 0/−1 level 0.92 eV too high (28%). Against 46 measured levels of main-group defects in bulk crystals, placed in the middle of such stacks' channels, HSE06 gave a value for 43, and was 0.13 eV off on average (7% of the gap). That missed our marks, but beat predicting no change between like cases. Against 24 measured levels of transition metals placed likewise, HSE06 was 0.18 eV off on average (13% of the gap). That passed our check. Against 9 measured levels in insulators, which are less surely assigned, HSE06 gave a value for 7, and was 0.54 eV off on average (8% of the insulator's calculated gap), mostly too low. That missed our marks, but beat predicting no change between like cases. Against 36 measured valence offsets at insulators, HSE06 was 0.73 eV off on average (36% of their size), mostly too low. That missed our marks, but beat predicting no change between like cases. HSE06's isotropic hyperfine couplings were a median of 22% from 9 measured ones. That missed our marks, but beat predicting no change between like cases. This stack's HSE06 barrier for holes from 4H-SiC into amorphous SiO₂, at its (0001) face, is 0.30 eV (11%) under the median of 4 laboratories' measurements, which span 1.1 eV. This stack's HSE06 barrier for electrons from the valence edge of 4H-SiC into amorphous SiO₂, at its (0001) face, is 1.05 eV (18%) under one laboratory's measurement. A 4×4 k-mesh moved r²SCAN's formation energies of seven defects by up to 0.03 eV (about 1%) in a stack on Si that is 12 Å wide, and a Si vacancy's by 0.18 eV (about 5%) in one of 11 Å. The search for forms had one round unless the method says two, and it can miss a lower one, above all in a glass. After one round, a harder search put some charge over 0.1 eV lower in r²SCAN in 18 of 70 random defects, by 0.55 eV on average (19% of those formation energies) and up to 1.3. After two, a third round did so in 8 of 50 others, by 0.47 eV on average (23% of those formation energies) and up to 1.0. A state with fewer than two unpaired electrons had our DFT code's light search for lower electronic states, and its standard one lowered none of 180 such states. In 139 defects, VASP's r²SCAN levels on the same structures differed by 0.02 eV on average (0.8% of the first layer's HSE06 gap). In 73 cases drawn at random, a wider search from another seed found a passivated form over 0.1 eV lower in r²SCAN for 21, by up to 3.44 eV (74% of its binding energy). In 69 cases, VASP's r²SCAN binding energy on the same structures differed by 0.03 eV on average (0.5%).", "notes": ["The stack was built round an H atom at this site, so a larger passivant may have less room than one that was there as the insulator grew.", "In each charge the search preferred forms in which the passivant stays as a cap on that atom. One with other bonds can be lower.", "The lone interstitial: In HSE06's charge +1 it brings the new bonds Si88–F281 and C103–F281. In HSE06's charge −1 it brings the new bonds Si81–F281, Si84–F281 and Si88–F281.", "Bare: At a level outside the gap of 4H-SiC, one of the two charges would in time give its carrier to those bands. It stays at the defect here, since this thin cell's gap is wider or its own atoms hold it.", "With the passivant: No other charge was run, as no form had an orbital at the defect that could take one in that range. This cell can't show a shallow level."], "conventions": "Edges, levels and orbitals count from each functional's own valence edge of 4H-SiC, where that layer comes nearest to the bare defect, though a lone interstitial inside that layer counts from the edge at its own place. A built-in field makes that edge vary with depth, which moves any energy that changes the charge. A binding energy is what it takes to remove the passivant, and a reaction energy is negative where passivation gives energy off. An energy at an edge or at mid-gap has the Fermi level there in 4H-SiC, and each defect in its lowest held charge. Atoms keep their numbers in the clean stack, added ones follow those, and z runs across the layers. Each near atom is at its periodic image nearest the defect, so a bond may cross the cell's edge. An IAO charge is an atom's charge in our DFT code's intrinsic atomic orbitals.", "band_edges_eV": {"HSE06": {"4H-SiC": {"valence": 0.0, "conduction": 3.13}, "amorphous SiO₂": {"valence": -2.52, "conduction": 4.95}}, "HISS": {"4H-SiC": {"valence": 0.0, "conduction": 3.67}, "amorphous SiO₂": {"valence": -2.87, "conduction": 5.67}}, "TASK": {"4H-SiC": {"valence": 0.0, "conduction": 2.96}, "amorphous SiO₂": {"valence": -2.3, "conduction": 6.19}}, "r²SCAN": {"4H-SiC": {"valence": 0.0, "conduction": 2.6}, "amorphous SiO₂": {"valence": -2.1, "conduction": 4.26}}, "G₀W₀ from HSE06, in the bulk crystal, on HSE06's scale, with no like correction to the defect's levels": {"known_error": "G₀W₀'s edges aren't shown to be better than the hybrids'. It has no vertex terms or vibrations, its gap of Si is 1.41 eV, or 26% over the 1.12 measured at room temperature, and a start from r²SCAN made seven crystals' gaps 6 to 15% narrower.", "4H-SiC": {"valence": -0.68, "conduction": 3.01}}}, "binding_energy_eV": {"against a free F atom": {"with both in charge 0": {"HSE06": 4.41, "HISS": 4.44, "r²SCAN": 4.53}, "at the valence edge": {"HSE06": 2.93, "HISS": 2.78, "r²SCAN": 3.49}, "at mid-gap": {"HSE06": 4.41, "HISS": 4.44, "r²SCAN": 4.53}, "at the conduction edge": {"HSE06": 4.41, "HISS": 4.44, "r²SCAN": 4.53}}, "against interstitial F, as found at one place 7.2 Å into the 4H-SiC": {"at the valence edge, where HSE06 gives that the charge +1": {"HSE06": 2.81, "r²SCAN": 3.54}, "at mid-gap, where HSE06 gives that the charge −1": {"HSE06": 4.8, "r²SCAN": 4.55}, "at the conduction edge, where HSE06 gives that the charge −1": {"HSE06": 3.23, "r²SCAN": 3.25}}}, "reaction_energy_at_mid-gap_eV": {"exchanging atoms with F₂ molecules": {"HSE06": -3.63, "HISS": -3.79, "r²SCAN": -3.68}, "from HF, giving off 1/2 H₂": {"HSE06": -0.73, "HISS": -0.75, "r²SCAN": -0.86}}, "effect on the gap of 4H-SiC": {"bare, it has a deep level in the gap; with the passivant, it is neutral across the gap": ["HSE06", "HISS", "r²SCAN"]}, "lowest_held_charges_as_the_Fermi_level_rises_through_that_gap": {"bare": {"HSE06": ["+1", "0"], "HISS": ["+1", "0"], "TASK": ["+1", "0"], "r²SCAN": ["+1", "0"]}, "passivated": {"HSE06": ["0"], "HISS": ["0"], "r²SCAN": ["0"]}}, "charge_transition_levels_eV": {"bare": {"+1/0": {"HSE06": 1.48, "HISS": 1.66, "TASK": 1.17, "r²SCAN": 1.05}, "0/−1": {"HSE06": 3.35, "HISS": 3.95, "TASK": 3.08, "r²SCAN": 2.87}}, "passivated": "No deep level was found."}, "agreement_of_the_functionals": {"spread_of_the_binding_energy_at_mid-gap": "0.12 eV, or 3% of HSE06's binding energy", "all_give_the_reaction_with_the_elements_one_sign": true, "all_give_one_effect_on_the_gap": true}, "bare_at_mid-gap_in_HSE06": [{"charge": "0", "net_spin_moment_mu_B": 1, "atoms": [{"atom": "C169", "bonds_angstrom": {"C153": 1.575, "C152": 1.575, "C155": 1.578}, "bond_angles_degrees": [117.2, 117.7, 117.8], "iao_charge": 0.01, "iao_charge_in_the_clean_stack": -0.1}], "largest_move_of_a_host_atom_angstrom": {"within 5 Å": 0.17, "beyond": 0.01}, "hirshfeld_spins": {"C169": 0.57}, "hyperfine_couplings_MHz": [{"atom": "C169", "isotope": "C-13", "isotropic": 177.4, "principal_values": [105.4, 105.4, 321.3]}, {"atom": "Si137", "isotope": "Si-29", "isotropic": -73.7, "principal_values": [-85.5, -68.0, -67.5]}, {"atom": "Si140", "isotope": "Si-29", "isotropic": -73.6, "principal_values": [-85.3, -68.1, -67.5]}, {"atom": "C153", "isotope": "C-13", "isotropic": -19.7, "principal_values": [-21.7, -20.1, -17.3]}], "localised_orbitals": [{"eV": 1.12, "spin": "up", "filling": 1.0, "share_on_the_near_atoms": 0.83, "largest_shares": {"C169": 0.44}}], "included_correction_for_periodic_images_eV": 0.0}], "passivated_in_HSE06": [{"charge": "0", "net_spin_moment_mu_B": 0, "atoms": [{"atom": "F281", "bonds_angstrom": {"C169": 1.385}, "iao_charge": -0.31}, {"atom": "C169", "bonds_angstrom": {"F281": 1.385, "C152": 1.629, "C155": 1.633, "C153": 1.633}, "bond_angles_degrees": [104.8, 104.9, 105.8, 113.0, 113.5, 113.7], "iao_charge": 0.36, "iao_charge_in_the_clean_stack": -0.1}], "new_bonds_angstrom": {"C169–F281": 1.39}, "largest_move_of_a_host_atom_angstrom": {"within 5 Å": 0.06, "beyond": 0.03}, "included_correction_for_periodic_images_eV": 0.0, "near_atoms_angstrom": {"F281": [0.0, 0.0, 0.69], "C169": [0.0, 0.0, -0.69], "C152": [-0.37, -1.52, -1.12], "C155": [1.52, 0.44, -1.1], "C153": [-1.13, 1.09, -1.14], "Si167": [-2.92, 0.71, -0.49], "Si173": [2.04, 2.21, -0.57], "Si177": [0.84, -2.9, -0.49], "Si166": [-2.11, -2.14, -0.59], "Si172": [2.95, -0.71, -0.44], "Si170": [-0.84, 2.89, -0.58], "O225": [-2.93, 0.46, 1.14], "O233": [1.89, 2.34, 1.05], "O241": [-0.97, 2.88, 1.04], "Si137": [-0.41, -1.69, -3.03], "Si140": [1.69, 0.49, -3.02], "Si138": [-1.26, 1.22, -3.05], "O280": [1.77, 0.33, 3.14], "C124": [0.01, 0.01, -3.69]}}], "run_times": ["r²SCAN relaxation in our DFT code, 19 runs (279 to 281 atoms): 35 to 320 s each on 16 vCPUs (AMD EPYC, AMD EPYC 9755, Intel Xeon, Intel Xeon 6975P-C, Intel Xeon Platinum 8488C).", "search of the defect's forms with the learned potential PET-MAD, 5 runs (279 to 281 atoms): 244 to 419 s each on 16 vCPUs (AMD EPYC, Intel Xeon).", "r²SCAN single point with a search for lower states in our DFT code, 8 runs (279 to 281 atoms): 97 to 385 s each on 16 vCPUs (AMD EPYC, Intel Xeon).", "r²SCAN rough single points on the proposed forms in our DFT code, 10 runs (279 to 281 atoms): 23 to 224 s each on 16 vCPUs (AMD EPYC, AMD EPYC 9755, Intel Xeon, Intel Xeon 6975P-C, Intel Xeon Platinum 8259CL).", "HSE06 relaxation in our DFT code, 5 runs (280 to 281 atoms): 266 to 947 s each on 16 vCPUs (AMD EPYC, Intel Xeon, Intel Xeon 6975P-C).", "HSE06 single point with a search for lower states in our DFT code, 4 runs (279 to 280 atoms): 32 to 41 s each on one H200.", "HSE06 relaxation in our DFT code, 3 runs (279 atoms): 14 to 23 s each on one H200.", "HISS single point with a search for lower states in our DFT code, 4 runs (279 to 280 atoms): 43 to 75 s each on one H200.", "TASK single point with a search for lower states in our DFT code, 4 runs (279 to 280 atoms): 117 to 280 s each on 16 vCPUs (AMD EPYC, Intel Xeon).", "relaxations with a learned potential, and not DFT, 8 runs (280 to 281 atoms): 6 to 17 s each on one shared H100.", "HSE06 single point with a search for lower states in our DFT code, 4 runs (280 to 281 atoms): 494 to 1,463 s each on 32 vCPUs (AMD EPYC, Intel Xeon).", "HISS single point with a search for lower states in our DFT code (280 atoms): 985 s on 32 vCPUs (Intel Xeon)."]}